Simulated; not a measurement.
{"material": "amorphous Si₈₂H₁₈ at 2.341 g/cm³", "nominal_atomic_percent": {"H": 18.0, "Si": 82.0}, "how_its_cells_were_made": "Learned potentials (NEPs) cooled 6 melts of about 111 atoms (starting temperature 1900 to 2100 K) at 4.2 to 290 K/ps, at the stated density. Of several coolings of each, the amorphous one of lowest energy was annealed by the learned potential PET-MAD. The amorphous ones were 6 from NEP89. VASP, in r²SCAN+rVV10 without spin, then relaxed each glass's atoms at 0 K. Springs hindered gas molecules from forming while it was hot. The density is an input. So fast a quench leaves far more dangling bonds than a real film has, and the composition may really crystallise or unmix.", "cell": "Number 5 of 6. One cell's values scatter about the glass's.", "atoms_in_the_cell": {"H": 20, "Si": 91}, "structure": {"method": "A learned potential's quench, last relaxed in r²SCAN+rVV10 by our DFT code.", "cubic_cell_side_angstrom": 12.225, "positions_angstrom": {"H": [[3.36, 5.86, 7.63], [4.71, 7.14, 6.65], [1.61, 10.33, 7.64], [3.11, 11.77, 3.66], [1.9, 3.94, 1.76], [6.86, 10.64, 8.92], [3.31, 0.08, 7.57], [3.95, 5.94, 4.86], [9.48, 11.79, 6.08], [3.0, 1.32, 5.5], [2.0, 11.86, 9.73], [3.76, 9.7, 6.57], [5.31, 11.9, 9.97], [4.91, 0.23, 6.13], [0.98, 7.95, 4.15], [3.68, 10.15, 9.44], [5.15, 9.34, 7.92], [4.53, 5.09, 8.93], [5.84, 9.7, 10.63], [4.73, 3.27, 7.4]], "Si": [[7.07, 6.39, 0.5], [8.68, 11.14, 10.69], [9.15, 5.46, 1.07], [12.12, 9.98, 1.12], [11.78, 3.1, 1.0], [11.17, 6.45, 0.29], [0.78, 5.58, 11.37], [6.74, 7.74, 3.62], [5.64, 3.93, 6.4], [11.34, 11.57, 8.39], [0.28, 0.29, 6.63], [7.98, 8.51, 0.26], [0.39, 1.12, 1.74], [2.45, 1.06, 6.86], [9.83, 12.06, 0.19], [5.24, 4.41, 10.06], [1.01, 8.71, 10.12], [0.37, 2.32, 9.49], [2.67, 0.8, 1.46], [1.92, 9.26, 2.1], [6.55, 1.53, 12.07], [9.71, 3.49, 0.05], [7.49, 4.39, 9.27], [10.24, 11.02, 2.2], [5.68, 2.69, 4.44], [5.63, 3.16, 1.18], [5.71, 11.83, 0.75], [5.81, 6.01, 2.48], [2.88, 2.34, 11.93], [3.95, 2.4, 9.9], [2.29, 2.89, 8.3], [9.46, 5.99, 4.93], [5.12, 9.37, 3.63], [10.0, 3.19, 6.67], [11.59, 4.29, 2.95], [10.69, 6.03, 8.84], [7.58, 7.11, 5.63], [1.99, 6.97, 2.35], [3.65, 5.77, 3.41], [6.87, 4.01, 2.94], [9.64, 4.19, 10.09], [10.39, 2.41, 8.84], [8.26, 8.9, 6.93], [10.45, 7.66, 3.62], [3.06, 9.69, 10.72], [6.33, 12.05, 6.35], [8.61, 1.66, 0.85], [11.16, 9.26, 5.12], [3.37, 9.11, 5.27], [4.2, 2.1, 2.71], [5.87, 6.23, 6.89], [8.99, 1.85, 3.24], [9.29, 0.32, 8.94], [2.2, 10.62, 3.97], [4.06, 4.32, 12.22], [0.9, 3.34, 11.44], [11.5, 8.56, 11.66], [2.62, 3.7, 3.05], [0.6, 0.11, 10.01], [5.86, 1.06, 9.86], [12.0, 6.46, 2.42], [2.7, 6.22, 0.25], [6.23, 11.41, 3.0], [10.92, 5.39, 6.63], [0.15, 11.17, 4.75], [6.41, 10.06, 7.63], [9.23, 10.42, 5.54], [0.36, 9.68, 8.16], [0.92, 5.33, 5.88], [7.09, 0.84, 4.37], [11.95, 7.95, 6.85], [6.74, 10.28, 11.67], [4.17, 9.23, 1.48], [12.13, 11.98, 12.17], [2.06, 5.17, 7.86], [8.37, 10.52, 3.39], [0.84, 3.48, 4.52], [11.52, 1.94, 5.38], [0.75, 6.49, 9.3], [11.18, 0.58, 3.46], [7.7, 3.25, 7.23], [9.1, 7.76, 8.79], [7.05, 6.65, 8.88], [9.46, 8.98, 10.72], [1.56, 7.56, 5.47], [5.83, 6.6, 10.84], [3.54, 11.16, 0.35], [8.61, 8.45, 2.48], [9.26, 4.34, 3.26], [7.29, 1.11, 8.0], [4.13, 7.9, 11.76]]}}, "density": {"method": "It's an input.", "g_per_cm3": 2.34}, "pressure": {"method": "The static pressure at that density, in r²SCAN+rVV10 by our DFT code.", "known_error": "It was within 1.5 GPa of VASP's in 19 films. It depends on the quench, and isn't a prediction of a deposited film's stress.", "gpa": 5.8}, "thermal_conductivity": {"method": "Calculated by the harmonic theory of Allen and Feldman, in r²SCAN+rVV10 without spin, by our plane-wave PAW DFT code. That relaxed the cell's atoms again at its volume, to 0.003 eV/Å, and found its force constants by perturbation theory, at 500 eV and the k-point (¼, ¼, ¼). They were interpolated to 4×4×4 wavevectors. The long-ranged forces of the Born charges are left out in this cell, where the filled and empty levels at that k-point, which may be a defect's, lie within 0.5 eV, and the levels there are smeared by 0.05 eV. A mode's diffusivity sums its couplings to the others by the heat flux, and we gave that sum's delta function a Gaussian's standard deviation of 1.2 meV, which is four spacings of the lower half of the modes. The modes have Bose–Einstein statistics, and the structure is frozen at every temperature. Anharmonicity, the long free paths of sound waves, any electrons' heat and a film's interfaces are left out.", "known_error": "It failed its check, and can read far too low. For 17 films of silicon nitride, silicon and carbon at room temperature, it gave a median 0.7 of the measured value, and 0.4 to 1.0 for eight in ten. It told them apart no better than one constant does. Hydrogenated silicon came out at a third of the measured value, and a bulk diamond-like carbon at under a tenth. Three carbon films read 0.8 to 1.5 at room temperature, and 0.4 to 0.9 at 100 K.", "cautions": ["Some of these results are doubtful; see the notes after them."], "at_300_k_w_per_m_k": 0.623, "along_x_y_and_z_at_300_k_w_per_m_k": [0.635, 0.652, 0.581], "by_temperature_w_per_m_k": {"100 K": 0.389, "150 K": 0.495, "200 K": 0.559, "250 K": 0.598, "300 K": 0.623, "400 K": 0.651, "500 K": 0.666, "600 K": 0.674}, "notes_on_the_results": {"cautions": ["In this cell, halving or doubling the Gaussian changes the value at 100 K by 12%."]}}, "run_times": ["r²SCAN+rVV10 relaxation, perturbation theory and Allen–Feldman sums in our DFT code (111 atoms): 1,618 s on 16 vCPUs (AMD EPYC)."]}